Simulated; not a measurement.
{"formula": "Sr3P4O13", "space_group": "P-1", "property": "lattice thermal conductivity", "of": {"temperature_K": 600}, "method": {"name": "the phonons' Boltzmann equation with three-phonon, four-phonon and isotope scattering, and wave-like tunnelling between branches, on forces from r²SCAN", "program": "The DFT code, phono3py 4.13 and FourPhonon 1.3, with our own scripts for the force constants", "known_error": "In our tests near 300 K, some in PBEsol, crystals that were too anharmonic for this method or had imaginary modes came out at 0.3 to 4 times the measured value."}, "notes": ["An element's sites are numbered in the order in which the structure lists them.", "Wavevectors q are in the reciprocal axes of the conventional cell.", "The remaining notes are on the crystal's structure and ground state.", "The gap in r²SCAN is typically 20 to 30% too narrow, by our tests."], "caution": "Some of these results are doubtful; see the notes after them.", "values": {"conductivity_W_per_m_K": null}, "structure": {"cell": {"a": 7.285, "b": 7.732, "c": 10.184, "alpha": 102.32, "beta": 103.46, "gamma": 94.49}, "sites": [["Sr", "2i", 0.2074, 0.2173, 0.1374], ["Sr", "2i", 0.2528, 0.0223, 0.7591], ["Sr", "2i", 0.2852, 0.7703, 0.376], ["P", "2i", 0.1365, 0.4612, 0.86], ["P", "2i", 0.1698, 0.1914, 0.4884], ["P", "2i", 0.3249, 0.8111, 0.0241], ["P", "2i", 0.361, 0.538, 0.6545], ["O", "2i", 0.0273, 0.1799, 0.5737], ["O", "2i", 0.0442, 0.4864, 0.2141], ["O", "2i", 0.095, 0.129, 0.3325], ["O", "2i", 0.1248, 0.2821, 0.8936], ["O", "2i", 0.1635, 0.9003, 0.9521], ["O", "2i", 0.2349, 0.6027, 1.002], ["O", "2i", 0.2395, 0.4049, 0.5157], ["O", "2i", 0.2935, 0.4669, 0.7743], ["O", "2i", 0.3163, 0.7202, 0.6418], ["O", "2i", 0.3464, 0.1065, 0.5433], ["O", "2i", 0.3772, 0.8851, 0.181], ["O", "2i", 0.4332, 0.4865, 0.3181], ["O", "2i", 0.4948, 0.808, 0.9633]], "relaxed_in": "r²SCAN", "starting_structure": "a measured one from the Crystallography Open Database"}, "ground_state": {"method": "r²SCAN", "program": "dft", "energy_above_hull_meV_per_atom": 0, "magnetic_order": "none"}, "notes_on_the_results": {"notes": ["The conductivity isn't settled, since the calculation gives its phonons a mean width of 9.9% of their frequencies, which is too wide for the method, whose limit is 8%. That width may be the method's error, since the crystal has stiff bonds, with phonons up to 1275 cm⁻¹, and where such bonds swing, as in a molecular ion, this method can overstate four-phonon scattering. Without four-phonon scattering, whose calculated rates are unsure once they are so high, the mean width would be 4.7%. The fitted force constants give no imaginary phonon.", "The solution itself came to 0.83 W/(m K), as a mean over directions. That and the figures below may be far off, and count as no values. In our tests, crystals that were too anharmonic mostly came out at 0.4 to 0.9 times their measured conductivities, but CuI at 4 times. The force constants were fitted to the forces in 142 randomly displaced supercells, with Born charges found by perturbation theory with r²SCAN.", "By direction, the solution came to 0.78 W/(m K) along a, 0.86 along b and 0.81 along c, and its principal values are 0.72, 0.78 and 1.00. The lowest lies 43° from c.", "The heat capacity is 2.65 MJ/(m³ K). In displacements as large as classical thermal motion's, the cubic forces are 18% of the harmonic ones. The strongest bonds set that figure, which says little of a loosely held atom. Over all the modes, most of which carry little heat, the phonons' widths are on average 9.9% of their frequencies, and would be 4.7% without four-phonon scattering. Four-phonon collisions make 39% of the scattering of those that carry the heat.", "Half of the heat is carried by phonons below 62 cm⁻¹, and nine tenths below 539, in a spectrum that reaches 1275 and whose widest gap runs from 785 to 914. Half is carried by free paths of over 1.2 nm, in modes that hold 1.0% of the heat capacity. Half is carried by phonons that are faster than 2.2 km/s, and half by those that live longer than 0.63 ps. These medians follow whichever modes still carry the heat, so more scattering can raise them.", "By frequency, in steps of 100 cm⁻¹ from zero, the shares of the heat are 64, 15, 4, 1, 2, 6, 0, 2, 0 and 1%, with 5% above 1000. By branch, counted from the lowest at each wavevector, the first 6 carry 25, 18, 6, 3, 3 and 2%, and the other 114 together 43%.", "These are the 8 modes with the largest shares of the heat on this mesh of 125 wavevectors, each with its number of equivalent wavevectors, its frequency, speed and lifetime, and their joint share: branch 1 at q = (0, 1/5, −1/5), ×2, 26 cm⁻¹, 2.6 km/s, 7.2 ps, 4.7%; branch 1 at q = (0, 0, 1/5), ×2, 20 cm⁻¹, 3.1 km/s, 6.3 ps, 4.4%; branch 2 at q = (0, 0, 1/5), ×2, 23 cm⁻¹, 3.8 km/s, 3.5 ps, 3.8%; branch 1 at q = (1/5, 0, 0), ×2, 24 cm⁻¹, 2.5 km/s, 5.2 ps, 3.5%; branch 2 at q = (0, 1/5, −1/5), ×2, 34 cm⁻¹, 4.0 km/s, 2.1 ps, 3.3%; branch 3 at q = (0, 0, 1/5), ×2, 36 cm⁻¹, 5.1 km/s, 1.4 ps, 2.7%; branch 1 at q = (1/5, 0, −1/5), ×2, 28 cm⁻¹, 3.0 km/s, 2.8 ps, 2.4%; branch 1 at q = (1/5, −1/5, 0), ×2, 31 cm⁻¹, 2.5 km/s, 3.5 ps, 2.0%. The modes nearest Γ also stand for the longer waves that the mesh misses, so their shares, and those of the lowest frequencies, depend on the mesh. The four-phonon rates are sampled at random, so the lifetime and share of a mode that is scattered mostly that way can be far off.", "It would be 30% higher without four-phonon scattering, the same with one isotope of each element, and the same by relaxation times, which treat every collision as resisting the flow. Tunnelling between modes gives 72% of it, or 0.60 W/(m K), which is left out of the shares of the heat above. Our own correction for the longest sound waves, which phono3py's mesh samples poorly, gives 4% of the conductivity. In grains of 100 nm, whose walls scatter every phonon, it is 0.82 W/(m K), or 99% as much. That includes 0.60 W/(m K) of tunnelling, which was calculated again with the walls' scattering added to the modes' widths. Of the heat in those grains, tunnelling aside, half is carried below 67 cm⁻¹ and nine tenths below 542, and the lowest three branches carry 46%. With tunnelling, the conductivity within such a grain is 0.77 W/(m K) along a, 0.85 along b and 0.80 along c. Tunnelling isn't calculated again for the mean values without four-phonon scattering and with one isotope of each element, but is held at 0.60 W/(m K).", "By the fitted force constants, the lowest optical mode at Γ is 43 cm⁻¹, with 53% of its kinetic energy on O (18% on O13) and 42% on Sr (31% on Sr2); and the lowest mode of the waves that double the cell, at q = (0, 1/2, 0), is 41 cm⁻¹, with 47% of its kinetic energy on O (15% on O13), 40% on Sr (14% on Sr1 and 14% on Sr2) and 13% on P. A mode can be low because its atoms are heavy, so these shares needn't show which atom is held most loosely.", "At 600 K its phonons are strongly damped. Heat then also shifts their frequencies, which is left out, and can change the value by a third or more. The widths and the four-phonon share may be too high, and the conductivity too low, since the crystal has stiff bonds, with phonons up to 1275 cm⁻¹, and where such bonds swing, as in a molecular ion, this method can overstate four-phonon scattering.", "A separate calculation of its harmonic spectrum, by frozen waves, found no imaginary mode at its own wavevectors."]}, "run_times": {"this_property": ["Drawing of randomly displaced supercells: 7 s on 4 vCPUs (AMD EPYC).", "r²SCAN single point, 146 runs: from 8 s (200 atoms, 1 k-point) to 49 s (200 atoms, 4 k-points) on 16 vCPUs (AMD EPYC), summing to 56 min.", "r²SCAN DFPT permittivity and Born charges with their ground state (40 atoms, 24 k-points, further k-points of its own for the field's response): 47 s on 16 vCPUs (AMD EPYC).", "phono3py and FourPhonon, phonon Boltzmann transport with three-phonon scattering and randomly sampled four-phonon processes, after a fit of force constants to given forces (40 atoms, 125 three-phonon q-points): 1.7 h on 16 vCPUs (AMD EPYC).", "Together these used 42 vCPU-hours."]}}